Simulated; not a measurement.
{"formula": "Cu4ZnFeGe2S8", "space_group": "Amm2", "property": "phonon spectrum", "method": {"name": "harmonic phonons by finite displacements in r²SCAN", "program": "The DFT code for the forces and phonopy 4.13 for the interpolation, with our own scripts for the force constants and sums", "known_error": "In our tests of r²SCAN on magnetic insulators, mostly with a U, the highest optical frequency at Γ, without any longitudinal shift, was typically 1% from the measured one and at worst 35% (17 crystals), and the entropy, which lacks the spins' part, up to 22% too low (4)."}, "notes": ["The force constants are from frozen waves at 8 distinct wavevectors, on a superlattice that is at least 12 Å across.", "Its magnetic state has less symmetry than its space group, as has any distortion that comes with it, which can split modes, and where it makes two kinds of one named point, the softer is listed.", "The LO–TO splitting is from Born charges and ε∞ found by perturbation theory with PBEsol+U, on the crystal as relaxed in PBEsol+U, with a U of 3.5 eV on Fe, so the longitudinal modes and the highest frequency are less sure than the rest.", "The optical frequencies at Γ are without the shift of the longitudinal modes.", "The sums over the modes are given whether or not the crystal survives to each temperature, and leave out anharmonicity, thermal expansion and the spins' part.", "An instability between the calculated wavevectors could be missed, as could a weak one to a uniform strain.", "The Debye temperature is that of a Debye spectrum with the same mean frequency, and can lie far from the usual one, which rests on the sound waves.", "The dispersion's lines are in the reciprocal axes of the conventional cell, and run from Γ up to the wave that doubles the primitive cell. A point with * is interpolated, which is least sure for the lowest branches, and can make a real mode imaginary. At ζ = 0 the longitudinal modes have their shift for that direction. The moments make some equivalent directions unlike. Each line is only one of those, and its indices don't say which.", "Wavevectors q are in the reciprocal axes of the conventional cell.", "The remaining notes are on the crystal's structure and ground state.", "r²SCAN can choose the wrong magnetic order, or give one to a crystal that really has none."], "caution": "The crystal's structure or ground state is in some doubt; see the notes after the results.", "values": {"has_imaginary_modes": false, "highest_frequency_cm-1": 386, "optical_frequencies_at_gamma_cm-1": [64, 71, 72, 73, 75, 82, 87, 89, 93, 104, 105, 113, 113, 115, 155, 164, 170, 174, 178, 188, 191, 258, 260, 260, 270, 281, 285, 290, 294, 302, 303, 304, 308, 314, 321, 322, 322, 331, 336, 348, 354, 355, 361, 365, 378], "highest_longitudinal_frequency_at_gamma_cm-1": 380, "frequencies_at_zone_boundary_cm-1": {"q = (1/2, 0, 0)": [42, 46, 66, 68, 81, 84, 86, 87, 88, 90, 99, 99, 99, 100, 114, 119, 125, 140, 163, 164, 170, 171, 178, 191, 261, 264, 280, 280, 282, 285, 287, 289, 298, 302, 304, 313, 314, 317, 319, 320, 324, 325, 348, 361, 362, 362, 375, 380], "q = (0, 1/2, 1/2)": [54, 56, 56, 59, 79, 80, 83, 87, 87, 90, 102, 103, 104, 105, 114, 119, 137, 148, 164, 165, 168, 169, 178, 190, 261, 264, 276, 281, 283, 285, 287, 291, 295, 301, 301, 304, 310, 316, 317, 317, 325, 330, 355, 355, 362, 370, 374, 380], "q = (0, 0, 1)": [64, 70, 70, 72, 73, 73, 75, 79, 81, 84, 87, 98, 98, 102, 104, 106, 127, 146, 155, 164, 175, 183, 192, 193, 258, 266, 267, 270, 278, 281, 293, 295, 296, 299, 300, 305, 314, 317, 322, 323, 326, 339, 349, 354, 357, 362, 377, 386], "q = (1/2, 1/2, 1/2)": [67, 72, 73, 75, 81, 81, 82, 82, 98, 98, 105, 105, 113, 115, 123, 123, 149, 149, 153, 153, 169, 169, 170, 174, 272, 274, 275, 282, 283, 284, 285, 296, 296, 298, 300, 306, 306, 309, 313, 314, 320, 324, 353, 359, 368, 370, 377, 378], "q = (1/2, 0, 1)": [67, 68, 73, 74, 76, 76, 81, 84, 90, 92, 99, 99, 101, 102, 112, 115, 147, 151, 159, 165, 170, 171, 177, 190, 264, 264, 274, 279, 281, 286, 288, 290, 292, 301, 303, 306, 309, 314, 315, 315, 324, 329, 349, 362, 369, 370, 375, 375]}, "dispersion_cm-1": {"(ζ, 0, 0)": {"ζ = 0": [0, 0, 0, 64, 71, 72, 73, 75, 82, 87, 89, 93, 104, 105, 113, 113, 115, 155, 164, 170, 174, 178, 188, 191, 258, 260, 267, 270, 281, 287, 290, 294, 302, 303, 308, 309, 314, 321, 322, 322, 331, 336, 348, 355, 361, 365, 370, 378], "ζ = 1/4*": [23, 36, 60, 61, 76, 77, 80, 86, 86, 89, 92, 93, 97, 107, 110, 111, 119, 153, 161, 170, 171, 178, 181, 191, 260, 262, 272, 273, 281, 284, 291, 293, 300, 304, 304, 311, 315, 319, 321, 321, 327, 331, 348, 359, 361, 364, 373, 379], "ζ = 1/2": [42, 46, 66, 68, 81, 84, 86, 87, 88, 90, 99, 99, 99, 100, 114, 119, 125, 140, 163, 164, 170, 171, 178, 191, 261, 264, 280, 280, 282, 285, 287, 289, 298, 302, 304, 313, 314, 317, 319, 320, 324, 325, 348, 361, 362, 362, 375, 380]}, "(0, ζ, 0)": {"ζ = 0": [0, 0, 0, 64, 71, 72, 73, 75, 82, 87, 90, 93, 104, 105, 113, 113, 115, 155, 164, 170, 174, 179, 188, 191, 258, 260, 268, 270, 282, 285, 290, 294, 302, 304, 308, 309, 314, 321, 322, 323, 331, 336, 352, 354, 355, 365, 372, 378], "ζ = 1/2*": [44, 68, 68, 73, 76, 80, 86, 87, 87, 93, 99, 99, 100, 101, 110, 118, 129, 150, 161, 166, 169, 171, 178, 190, 262, 264, 275, 281, 284, 285, 287, 289, 294, 301, 304, 307, 313, 314, 316, 320, 324, 328, 354, 355, 361, 371, 374, 380], "ζ = 1": [64, 70, 70, 72, 73, 73, 75, 79, 81, 84, 87, 98, 98, 102, 104, 106, 127, 146, 155, 164, 175, 183, 192, 193, 258, 266, 267, 270, 278, 281, 293, 295, 296, 299, 300, 305, 314, 317, 322, 323, 326, 339, 349, 354, 357, 362, 377, 386]}, "(0, 0, ζ)": {"ζ = 0": [0, 0, 0, 64, 71, 72, 73, 75, 82, 87, 89, 93, 104, 105, 113, 113, 115, 155, 164, 170, 174, 178, 188, 191, 258, 260, 260, 270, 281, 285, 290, 294, 303, 303, 304, 309, 314, 322, 322, 324, 331, 337, 348, 354, 355, 361, 373, 380], "ζ = 1/2*": [46, 47, 65, 71, 74, 76, 77, 84, 85, 86, 86, 93, 94, 95, 106, 107, 110, 155, 164, 165, 178, 179, 191, 192, 259, 263, 263, 269, 281, 282, 295, 297, 299, 301, 301, 305, 312, 318, 318, 323, 332, 340, 349, 355, 356, 362, 376, 383], "ζ = 1": [64, 70, 70, 72, 73, 73, 75, 79, 81, 84, 87, 98, 98, 102, 104, 106, 127, 146, 155, 164, 175, 183, 192, 193, 258, 266, 267, 270, 278, 281, 293, 295, 296, 299, 300, 305, 314, 317, 322, 323, 326, 339, 349, 354, 357, 362, 377, 386]}}, "density_of_states": {"bin_width_cm-1": 20, "percent_of_modes": [0, 0, 2, 9, 12, 10, 2, 3, 8, 3, 0, 0, 0, 8, 11, 14, 5, 4, 8, 0]}, "mean_frequency_cm-1": 213, "mean_frequency_by_element_cm-1": {"Cu": 122, "Zn": 142, "Fe": 177, "Ge": 200, "S": 276}, "debye_temperature_of_the_mean_frequency_K": 409, "widest_gap_cm-1": 65, "branch_groups": [{"branches": 24, "range_cm-1": [0, 193], "kinetic_energy_percent": {"Cu": 45, "S": 18, "Ge": 17, "Zn": 10}}, {"branches": 18, "range_cm-1": [258, 340], "kinetic_energy_percent": {"S": 85}}, {"branches": 6, "range_cm-1": [348, 386], "kinetic_energy_percent": {"S": 73, "Ge": 27}}], "zero_point_energy_meV_per_atom": 39.7, "vibrational_free_energy_meV_per_atom": {"50 K": 39, "100 K": 36, "200 K": 20, "298 K": -6, "600 K": -127, "1000 K": -346}, "vibrational_entropy_J_per_K_mol_atoms": {"50 K": 3.1, "100 K": 9.5, "200 K": 21.1, "298 K": 29.6, "600 K": 46.1, "1000 K": 58.6}, "isochoric_heat_capacity_J_per_K_mol_atoms": {"50 K": 6.1, "100 K": 12.9, "200 K": 20.0, "298 K": 22.5, "600 K": 24.3, "1000 K": 24.7}, "isochoric_specific_heat_at_298_K_J_per_g_K": 0.462, "mean_on_site_force_constant_N_per_m": {"Cu": 71, "Zn": 100, "Fe": 128, "Ge": 224, "S": 158}, "rms_displacement_along_one_axis_at_298_K_Å": {"Cu": 0.117, "Zn": 0.105, "Fe": 0.098, "Ge": 0.085, "S": 0.091}, "rms_displacement_along_one_axis_at_0_K_Å": {"Cu": 0.052, "Zn": 0.048, "Fe": 0.047, "Ge": 0.04, "S": 0.049}, "rms_displacement_by_axis_at_298_K_Å": {"Cu": {"a": 0.118, "b": 0.118, "c": 0.116}, "Zn": {"a": 0.103, "b": 0.104, "c": 0.108}, "Fe": {"a": 0.094, "b": 0.095, "c": 0.105}, "Ge": {"a": 0.085, "b": 0.086, "c": 0.085}, "S": {"a": 0.091, "b": 0.092, "c": 0.09}}}, "structure": {"cell": {"a": 7.487, "b": 7.488, "c": 10.534}, "sites": [["Cu", "8f", 0.2512, 0.2492, 0], ["Zn", "2a", 0, 0, 0.2499], ["Fe", "2b", 0.5, 0, 0.7504], ["Ge", "2a", 0, 0, 0.7513], ["Ge", "2b", 0.5, 0, 0.2488], ["S", "4c", 0.2459, 0, 0.8761], ["S", "4c", 0.258, 0, 0.3769], ["S", "4d", 0, 0.2422, 0.6224], ["S", "4e", 0.5, 0.2457, 0.1248]], "relaxed_in": "r²SCAN", "starting_structure": "a calculated one from the Materials Project"}, "ground_state": {"method": "r²SCAN", "program": "dft", "energy_above_hull_meV_per_atom": 2, "magnetic_order": "antiferromagnetic"}, "notes_on_the_results": {"notes": ["The zone's boundary is listed only where a wave doubles the cell. The softest mode there has 44% of its kinetic energy on Cu, 28% on S, 16% on Ge and 11% on Zn, and moves the atoms mostly along b.", "The forces are those of its calculated antiferromagnetic order at 0 K.", "The remaining notes are on the crystal's structure and ground state.", "Without a U, the gap in r²SCAN of a compound with moments on an open d shell can be several times too narrow."]}, "run_times": {"this_property": ["r²SCAN single point, 241 runs (spin-polarised): from 1.7 min (32 atoms, 128 k-points) to 23 min (64 atoms, 64 k-points) on 16 vCPUs, summing to 34 h.", "PBEsol+U single point, 4 runs (32 atoms, spin-polarised): from 26 s (24 k-points) to 2.4 min (96 k-points) on 16 vCPUs (Intel Xeon), summing to 4.6 min.", "PBEsol+U search for the lowest filling of the orbitals (32 atoms, 9 k-points, spin-polarised, light settings): 3.1 min on 4 vCPUs (Intel Xeon).", "PBEsol+U relaxation (32 atoms, 36 k-points, spin-polarised, 5 steps): 2.5 min on 16 vCPUs (Intel Xeon).", "PBEsol+U single point with band energies, 4 runs (32 atoms, 75 k-points, spin-polarised): from 85 s (bands at 10 k-points) to 5.7 min (bands at 95 k-points) on 16 vCPUs (Intel Xeon), summing to 10 min.", "PBEsol+U DFPT permittivity and Born charges with their ground state (32 atoms, 75 k-points, 175-point k-mesh for the density and further k-points of its own for the field's response, spin-polarised): 25 min on 32 vCPUs (Intel Xeon).", "phonopy, phonon spectrum and thermal properties from given force constants (16 atoms): 3 s on 4 vCPUs (AMD EPYC).", "phonopy, phonon density of states from given force constants (16 atoms): 2 s on 4 vCPUs (AMD EPYC).", "phonopy, phonon dispersion from given force constants (16 atoms): 1 s on 4 vCPUs (AMD EPYC).", "Together these used 561 vCPU-hours."]}}